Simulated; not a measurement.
{"formula": "Hf4CoGa3", "space_group": "Pmm2", "property": "Bader charges", "method": {"name": "r²SCAN, with Bader's analysis of the density", "program": "our DFT code", "known_error": "In our tests on over 100 crystals, our DFT code's and VASP's mean charges of an element differed by 0.01 e in the median, and by about 0.3 e at most, in perchlorates, where our DFT code's match a calculation with all the electrons."}, "notes": ["Sites are numbered by element in the order of the structure's list, and are given only where an element's atoms differ by 0.05 e or more.", "A Bader charge is not an oxidation state: in a salt it's usually smaller, and in an alloy it also counts how the atoms share the space.", "Our own script averages the atoms' charges, and gives any maximum of the density on a bond between two like atoms of a non-metal or metalloid to those atoms.", "Electrons between the atoms, as in an electride, count as an atom's unless the density has a maximum there.", "The values leave out spin–orbit coupling.", "The remaining notes are on the crystal's structure and ground state.", "r²SCAN puts the magnetic metals Cr, Fe and Co too low in energy beside many of their compounds, so one that has been made can seem unstable, most of all where that element is among its competing phases."], "caution": "The crystal's structure or ground state is in some doubt; see the notes after the results.", "values": {"mean_charges_e": {"Hf": 1.38, "Co": -1.48, "Ga": -1.35}, "charges_of_unlike_sites_e": {"Hf1": 1.4, "Hf2": 1.34, "Hf3": 1.36, "Hf4": 1.44, "Ga1": -1.44, "Ga2": -1.3, "Ga3": -1.32}, "mean_basin_volumes_Å3": {"Hf": 15.7, "Co": 19.2, "Ga": 20.4}}, "structure": {"cell": {"a": 3.707, "b": 3.842, "c": 10.065}, "sites": [["Hf", "1a", 0, 0, 0], ["Hf", "1b", 0, 0.5, 0.3058], ["Hf", "1c", 0.5, 0, 0.5149], ["Hf", "1d", 0.5, 0.5, 0.7955], ["Co", "1a", 0, 0, 0.7434], ["Ga", "1b", 0, 0.5, 0.5808], ["Ga", "1c", 0.5, 0, 0.2358], ["Ga", "1d", 0.5, 0.5, 0.0777]], "relaxed_in": "r²SCAN", "starting_structure": "a calculated one from the Alexandria database"}, "ground_state": {"method": "r²SCAN", "program": "our DFT code", "energy_above_hull_meV_per_atom": 71, "magnetic_order": "antiferromagnetic"}, "notes_on_the_results": {"notes": ["The remaining notes are on the crystal's structure and ground state.", "Only some starts reach its moments, and DFT often gives such a metal moments that the real one lacks, so this one's may not be real."]}, "run_times": {"this_property": ["Our DFT code, r²SCAN single point with Bader charges (16 atoms, 320 k-points, spin-polarised): 1.9 min on 16 vCPUs (AMD EPYC)."]}}